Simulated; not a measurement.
{"formula": "BaMn3O6", "space_group": "C2/m", "property": "magnetic moments under pressure", "method": {"name": "r²SCAN+U (U = 1.7 eV on Mn), from cells of slightly less and more volume with the shape and atoms relaxed, at 0 K", "program": "dft", "known_error": "In our tests of r²SCAN on three strongly magnetic metals, the net moment's fall with pressure was within 12% of the measured one in two of them, but three times too small in YFe₂, and in 29 crystals whose d ln m/d ln V was 1 or more, another meta-GGA found no magnetic order in half, and typically differed by a factor of two in the rest."}, "notes": ["The remaining notes are on the crystal's structure and ground state.", "r²SCAN+U can choose the wrong magnetic order, or give one to a crystal that really has none."], "caution": "The crystal's structure or ground state is in some doubt; see the notes after the results.", "values": {"log_moment_slope_with_log_volume": 0.38, "hydrostatic_bulk_modulus_GPa": 131}, "structure": {"cell": {"a": 20.867, "b": 3.996, "c": 5.682, "beta": 98.04}, "sites": [["Ba", "4i", 0.4319, 0, 0.2155], ["Mn", "4i", 0.0633, 0, 0.2821], ["Mn", "4i", 0.2063, 0, 0.3521], ["Mn", "4i", 0.2058, 0, 0.8511], ["O", "2a", 0, 0, 0], ["O", "2c", 0, 0, 0.5], ["O", "4i", 0.1441, 0, 0.5636], ["O", "4i", 0.1453, 0, 0.0742], ["O", "4i", 0.2711, 0, 0.6356], ["O", "4i", 0.2737, 0, 0.1386], ["O", "4i", 0.4357, 0, 0.7187]], "relaxed_in": "r²SCAN+U (U = 1.7 eV on Mn)", "starting_structure": "a calculated one from the Materials Project"}, "ground_state": {"method": "r²SCAN+U", "program": "dft", "energy_above_hull_meV_per_atom": 57, "magnetic_order": "ferromagnetic", "kind_of_order_is_decided_in_this_method": false}, "notes_on_the_results": {"notes": ["With 2% less and more volume (steps of 0.02 in ln V), and the shape and atoms relaxed, in the same magnetic order, the pressure changes by +2.75 and −2.48 GPa, which is a bulk modulus of 131 GPa. Each 1% of volume changes a by 0.47%, b by 0.32% and c by 0.22%, and the angles too.", "The integral of the spin density's size, which is 1.20 μB per atom, changes by −0.75% when squeezed and by +0.77% when stretched, so d ln m/d ln V is 0.38. The net moment doesn't change.", "The remaining notes are on the crystal's structure and ground state.", "The magnetic order is undecided, since the lowest states are too close to rank with confidence.", "The crystal comes out as a metal with its U, which suits insulators: a U favours moments, and an order of charges or orbitals that would open a gap can be missed."]}, "run_times": {"this_property": ["r²SCAN+U relaxation in a fixed cell, 9 runs (20 atoms, 405 k-points, spin-polarised): from 59 s (2 steps) to 1.8 min (5 steps) on 16 vCPUs (AMD EPYC), summing to 12 min."]}}